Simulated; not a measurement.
{"title": "GeH₃CH₃(g) → GeH₂CH₃* + H*, at facing atoms of two dimer rows (bare Si and bare Si) on Si(001)-2×1", "sort": "dissociative adsorption", "process": "epitaxy on Si from the vapour, or its doping, pretreatment or contamination", "equation": "GeH₃CH₃(g) → GeH₂CH₃* + H*", "surface": "Si(001)-2×1: rows of dimers, eight to a cell. It is clean. The site is facing atoms of two dimer rows (Si and Si), which are bare. In the equation, * marks a group on the surface.", "molecules": ["methylgermane"], "series": [{"series": "dissociative adsorption, as the reaction changes (crystal: Si; face: (001)-2×1; cover of the other sites: none; at facing atoms of two dimer rows (bare Si and bare Si))", "what_changes": "the reaction", "here": "GeH₃CH₃(g) → GeH₂CH₃* + H*"}, {"series": "dissociative adsorption, as the site changes (reaction: GeH₃CH₃(g) → GeH₂CH₃* + H*; crystal: Si; face: (001)-2×1; cover of the other sites: none)", "what_changes": "the site", "here": "at facing atoms of two dimer rows (bare Si and bare Si)"}], "method": {"slab": "The slab has 7 atomic layers, and was built at the bulk's r²SCAN+rVV10 lattice constants. Its lowest two layers are held, as is the underside's ending of H. The top's reconstruction and cover were chosen, and weren't tested against others. For this record DFT relaxed all but the 64 held atoms of the slab's 144 (Si₁₁₂H₃₂), in a periodic cell of 15.37 by 15.37 Å at 90° (2.36 nm²) that is 25 Å high.", "dft": "Plane-wave PAW DFT in our DFT code, with a cutoff of 510 eV (around which the plane waves fade out), the single k-point (0.25, 0.25), Gaussian smearing of 0.02 eV and a dipole correction. Each gas is one molecule in a box, at the same cutoff. Structures were converged on r²SCAN+rVV10's own forces, to 0.03 eV/Å unless a doubt says otherwise, by our optimiser, in which a learned potential only chooses the next point. Each energy is then a single point with a search for lower electronic states, magnetic ones included. The values in HSE06-D3(BJ), rev-vdW-DF2 and RPBE are such single points on r²SCAN+rVV10's structures, and not those methods' own minima or saddles. RPBE has no dispersion term, so can put a state that dispersion binds, as it does a large adsorbed molecule, far too high.", "search": "Paths were searched with the potential PET-MAD (PET-MAD-S 1.6, learned from r²SCAN without spin), with D3(BJ) added. From 2 choices of reacting atoms it relaxed 112 poses with the bonds half made, tried to climb from 16 of them to saddles, and drove the bonds from 10 other starts, and found 13 paths, repeats included. 5 of the lowest paths were then tried in DFT. The record gives one that runs downhill from the gas if there is one, and otherwise the lowest, preferring those without side reactions. Each saddle has a negative curvature in DFT, and was followed down on both sides. A lower path, or another reaction altogether, may exist. Any barrier between the gas and the path's start wasn't searched for in DFT.", "zero_point_terms": "They are harmonic, from the vibrations of 16 atoms at and around the reacting bonds, with all the others held. Each is for r²SCAN+rVV10's own states, and needn't suit a method whose value is between others.", "warnings": "The optimiser's points go through the program's interface for dynamics, which can warn of a trajectory's energy whenever the search jumps to an unrelated structure. A real change of electronic state at a given structure shows against its single point, and is then listed as a doubt."}, "known_errors": ["This sort of step missed our check against measurements. Against 3 measured activation energies of hydrides' and HCl's sticking on Si(001) and Ge(001), with zero-point terms added and the lowest of our mechanisms for each, r²SCAN+rVV10 was off by 0.33 eV on average (98% of their mean size), and too low in each. On the same structures the error was 0.26 eV (77%) in HSE06-D3(BJ), 0.21 eV (62%) in rev-vdW-DF2, 0.19 eV (57%) in RPBE. An apparent activation energy of sticking is only a rough measure of the saddle's energy from the gas.", "In 94 random steps of this kind, a second search with two to four times the tries found a path more than 0.1 eV lower, or one with no barrier, in 6, where barriers averaged 1.0 eV. Six slower ones hadn't ended, and neither search can find a mechanism that wasn't among its routes.", "On our structures, mostly of non-metals, VASP's single points repeated 133 of r²SCAN+rVV10's barriers to 0.008 eV on average (1% of their mean size), and 159 reaction energies to 0.012 eV (1%). A finer k-mesh moved such values by under 0.01 eV on average (under 1%), and by 0.17 eV at most.", "Energies are electronic ones, extrapolated to no smearing, with no zero-point, thermal or entropy terms and no spin–orbit coupling. They hold for this slab and coverage, and the slab's size wasn't varied for this case."], "doubts": ["Some of these results are doubtful; see the notes after them."], "reacting_bonds": {"site_and_mechanism": "GeH₂CH₃ goes to a surface Si atom and H to the other", "bonds_to_form": ["Ge145–Si11", "H150–Si10"], "bonds_to_break": ["Ge145–H150"]}, "outcome": "One saddle was found on the path.", "values": [{"quantity": "barrier", "definition": "The energy of the saddle less that of the path's start.", "eV": {"r²SCAN+rVV10": 0.06, "HSE06-D3(BJ)": 0.0, "rev-vdW-DF2": 0.06, "RPBE": 0.19}, "agreement": "The slab's 3 methods with dispersion span 0.06 eV.", "zero_point_term_to_add_eV": {"r²SCAN+rVV10": 0.0}}, {"quantity": "saddle's energy from the gas", "definition": "The energy of the saddle less that of the reactants apart. It's negative where the saddle lies below the gas's level.", "eV": {"r²SCAN+rVV10": -0.61, "HSE06-D3(BJ)": -0.79, "rev-vdW-DF2": -0.55, "RPBE": 0.2}, "agreement": "The slab's 3 methods with dispersion agree on the sign, and span 0.24 eV, or 39% of r²SCAN+rVV10's value. RPBE, without dispersion, has the opposite sign to r²SCAN+rVV10.", "zero_point_term_to_add_eV": {"r²SCAN+rVV10": 0.02}}, {"quantity": "reverse barrier", "definition": "The energy of the saddle less that of the path's end.", "eV": {"r²SCAN+rVV10": 1.67, "HSE06-D3(BJ)": 1.5, "rev-vdW-DF2": 1.31, "RPBE": 1.57}, "agreement": "The slab's 3 methods with dispersion span 0.36 eV, or 22% of r²SCAN+rVV10's value.", "zero_point_term_to_add_eV": {"r²SCAN+rVV10": -0.02}}, {"quantity": "adsorption energy", "definition": "The energy of the path's start less that of the reactants apart. It's negative where the gas binds, before it reacts. Only places near the reacting sites were searched.", "eV": {"r²SCAN+rVV10": -0.67, "HSE06-D3(BJ)": -0.79, "rev-vdW-DF2": -0.61, "RPBE": 0.01}, "agreement": "The slab's 3 methods with dispersion agree on the sign, and span 0.18 eV, or 27% of r²SCAN+rVV10's value.", "zero_point_term_to_add_eV": {"r²SCAN+rVV10": 0.02}}, {"quantity": "reaction energy", "definition": "The energy of the path's end less that of the reactants apart. It's negative where the step releases energy. The product is the minimum in which this path ends, relaxed again from a start with unpaired spins, and may not be the lowest.", "eV": {"r²SCAN+rVV10": -2.29, "HSE06-D3(BJ)": -2.3, "rev-vdW-DF2": -1.86, "RPBE": -1.37}, "agreement": "The slab's 3 methods with dispersion agree on the sign, and span 0.44 eV, or 19% of r²SCAN+rVV10's value. RPBE, without dispersion, has the same sign as r²SCAN+rVV10.", "zero_point_term_to_add_eV": {"r²SCAN+rVV10": 0.04}}], "rate_constants": {"about": "log₁₀ of rates in s⁻¹ over one saddle at one site, by harmonic transition-state theory. Each takes its method's energies, and r²SCAN+rVV10's quantum vibrations of the atoms that the zero-point terms cover, with those under 50 cm⁻¹ raised to that. The spread is that of the methods with dispersion. It isn't the whole error, since tunnelling, other paths, anharmonic motion and the other atoms' entropy are left out. None is given where a barrier is too low for the theory, or from a molecule that the method binds by under 3kT. They haven't been checked against measurements, and aren't rates of growth or etching.", "tables": [{"of": "From the gas over the saddle. It's for a free site and an ideal gas at 1 Torr, and holds while adsorbed molecules mostly desorb again. None is given where they would mostly fill the site.", "rates": [{"celsius": 600, "log10_per_second": {"r²SCAN+rVV10": 4.4, "HSE06-D3(BJ)": null, "rev-vdW-DF2": 4.1, "RPBE": -0.3}}, {"celsius": 800, "log10_per_second": {"r²SCAN+rVV10": 3.9, "HSE06-D3(BJ)": null, "rev-vdW-DF2": 3.6, "RPBE": 0.1}}, {"celsius": 1000, "log10_per_second": {"r²SCAN+rVV10": 3.6, "HSE06-D3(BJ)": 4.3, "rev-vdW-DF2": 3.4, "RPBE": 0.4}, "spread_in_decades": 0.9}]}, {"of": "From the path's start over the saddle. The molecule can desorb instead, so this doesn't rank gases by how readily they react.", "rates": [{"celsius": 400, "log10_per_second": {"r²SCAN+rVV10": 11.5, "HSE06-D3(BJ)": null, "rev-vdW-DF2": 11.5, "RPBE": null}}, {"celsius": 600, "log10_per_second": {"r²SCAN+rVV10": 11.6, "HSE06-D3(BJ)": null, "rev-vdW-DF2": 11.6, "RPBE": null}}, {"celsius": 800, "log10_per_second": {"r²SCAN+rVV10": 11.7, "HSE06-D3(BJ)": null, "rev-vdW-DF2": 11.7, "RPBE": null}}, {"celsius": 1000, "log10_per_second": {"r²SCAN+rVV10": 11.7, "HSE06-D3(BJ)": null, "rev-vdW-DF2": 11.7, "RPBE": null}}]}, {"of": "Backwards from the path's end over the saddle.", "rates": [{"celsius": 400, "log10_per_second": {"r²SCAN+rVV10": -0.2, "HSE06-D3(BJ)": 1.1, "rev-vdW-DF2": 2.5, "RPBE": 0.6}, "spread_in_decades": 2.7}, {"celsius": 600, "log10_per_second": {"r²SCAN+rVV10": 2.7, "HSE06-D3(BJ)": 3.7, "rev-vdW-DF2": 4.8, "RPBE": 3.3}, "spread_in_decades": 2.1}, {"celsius": 800, "log10_per_second": {"r²SCAN+rVV10": 4.5, "HSE06-D3(BJ)": 5.3, "rev-vdW-DF2": 6.2, "RPBE": 5.0}, "spread_in_decades": 1.7}, {"celsius": 1000, "log10_per_second": {"r²SCAN+rVV10": 5.7, "HSE06-D3(BJ)": 6.4, "rev-vdW-DF2": 7.1, "RPBE": 6.1}, "spread_in_decades": 1.4}]}]}, "notes": ["HSE06-D3(BJ)'s values are less sure, since the program warned of the surface before the step, the path's start, the saddle and the path's end (dispersion reference change)."], "states": {"about": "All of these are r²SCAN+rVV10's, unless a key names another method. An atom's number is its place in the cell, and a bonded neighbour is any atom within about 1.3 times the sum of the covalent radii, which at a saddle can be a mere contact. Energies count from the surface before the step, with any arriving gas far away. An imaginary wavenumber is from DFT's curvature along a direction that the optimiser's model gave, so its size is a lower limit. Stiff vibrations are the harmonic ones above 1300 cm⁻¹, of the atoms around the reacting bonds alone. Bader's charges are left out where their basins were doubtful, and on a slab with covalent bonds between like atoms, where their signs can mislead. Löwdin's are on another scale, and are too positive by the electrons that their orbitals miss, as their mean shows. Atoms' moments are Hirshfeld's. A slab's gap and edges are those of the whole thin slab at its k-points, surface states and underside included, so they aren't the material's own. Those points omit Γ, so they can overstate even the slab's gap, and serve only to compare states. Where a molecule has no bound empty level, its LUMO is a state of its box. The dipole is the whole cell's, and is positive where its positive end is on top.", "in_order": [{"state": "the surface before the step", "is": "a minimum", "bonded_neighbours_Å": {"Si10": "Si22 2.33, Si26 2.33, Si9 2.34", "Si11": "Si12 2.34, Si23 2.39, Si27 2.39"}, "loewdin_charges_e": {"Si10": 0.24, "Si11": -0.12, "mean of all atoms": 0.04}, "gap_eV": {"r²SCAN+rVV10": 0.58, "HSE06-D3(BJ)": 0.96}, "band_edges_from_the_vacuum_eV": {"r²SCAN+rVV10": {"highest_filled": -5.34, "lowest_empty": -4.76}, "HSE06-D3(BJ)": {"highest_filled": -5.51, "lowest_empty": -4.55}}, "dipole_e_Å": -0.33}, {"state": "the arriving gas", "is": "a molecule of GeCH₆", "lengths_Å": {"Ge145–H150": 1.53}, "stiff_vibrations_per_cm": [1464, 1466, 2139, 2143, 2143, 3051, 3137, 3138], "bonded_neighbours_Å": {"Ge145": "H151 1.53, H152 1.53, H150 1.53, C146 1.94", "H150": "Ge145 1.53"}, "loewdin_charges_e": {"Ge145": 0.56, "H150": -0.06, "mean of all atoms": 0.04}, "homo_lumo_gap_eV": {"r²SCAN+rVV10": 7.77, "HSE06-D3(BJ)": 7.98}}, {"state": "the path's start", "is": "a minimum", "energy_eV": -0.67, "lengths_Å": {"Ge145–Si11": 4.03, "H150–Si10": 1.73, "Ge145–H150": 1.62}, "stiff_vibrations_per_cm": [1438, 1439, 1758, 2153, 2182, 3041, 3129, 3145], "bonded_neighbours_Å": {"Si10": "H150 1.73, Si26 2.35, Si22 2.36, Si9 2.41", "Si11": "Si12 2.33, Si27 2.39, Si23 2.39", "Ge145": "H152 1.52, H151 1.52, H150 1.62, C146 1.93", "H150": "Ge145 1.62, Si10 1.73"}, "loewdin_charges_e": {"Si10": 0.24, "Si11": -0.18, "Ge145": 0.7, "H150": -0.08, "mean of all atoms": 0.04}, "gap_eV": {"r²SCAN+rVV10": 0.6, "HSE06-D3(BJ)": 0.98}, "dipole_e_Å": 0.15}, {"state": "the saddle", "is": "a saddle", "energy_eV": -0.61, "lengths_Å": {"Ge145–Si11": 3.41, "H150–Si10": 1.71, "Ge145–H150": 1.68}, "angles_deg": {"H150–Ge145–Si11": 146, "Ge145–H150–Si10": 124}, "imaginary_wavenumber_per_cm": 33, "stiff_vibrations_per_cm": [1436, 1440, 1505, 2158, 2194, 3044, 3139, 3145], "bonded_neighbours_Å": {"Si10": "H150 1.71, Si22 2.36, Si26 2.36, Si9 2.41, Ge145 2.99", "Si11": "Si12 2.34, Si27 2.39, Si23 2.40", "Ge145": "H152 1.51, H151 1.52, H150 1.68, C146 1.93, Si10 2.99", "H150": "Ge145 1.68, Si10 1.71"}, "loewdin_charges_e": {"Si10": 0.24, "Si11": -0.18, "Ge145": 0.68, "H150": -0.06, "mean of all atoms": 0.04}, "gap_eV": {"r²SCAN+rVV10": 0.58, "HSE06-D3(BJ)": 0.96}, "dipole_e_Å": 0.1}, {"state": "the path's end", "is": "a minimum", "energy_eV": -2.29, "lengths_Å": {"Ge145–Si11": 2.38, "H150–Si10": 1.49, "Ge145–H150": 3.9}, "stiff_vibrations_per_cm": [1450, 1454, 2101, 2117, 2163, 3026, 3117, 3127], "bonded_neighbours_Å": {"Si10": "H150 1.49, Si22 2.36, Si26 2.36, Si9 2.40", "Si11": "Si27 2.36, Si23 2.36, Si12 2.39, Ge145 2.38", "Ge145": "H151 1.53, H152 1.53, C146 1.95, Si11 2.38", "H150": "Si10 1.49"}, "loewdin_charges_e": {"Si10": 0.16, "Si11": 0.05, "Ge145": 0.44, "H150": -0.04, "mean of all atoms": 0.04}, "moments_muB": {"cell": 0.0, "Si12": -0.57, "Si9": 0.57}, "gap_eV": {"r²SCAN+rVV10": 0.6, "HSE06-D3(BJ)": 0.93}, "dipole_e_Å": -0.1}]}, "structures": {"about": "Positions in Å of the reacting groups and the atoms that hold them, with the vacuum along +z. The slab is periodic in its plane, so two bonded atoms may be printed a cell apart. The minima and saddles are r²SCAN+rVV10's.", "the path's start": "Si9 0.58 7.69 15.31; Si10 2.91 7.69 14.72; Si11 8.35 7.69 15.25; Si12 10.57 7.69 14.52; Si22 3.72 5.68 13.80; Si23 7.80 5.87 13.80; Si26 3.71 9.69 13.78; Si27 7.79 9.50 13.80; Ge145 4.84 7.93 17.21; C146 5.61 6.17 17.44; H147 6.52 6.27 18.03; H148 4.90 5.52 17.96; H149 5.86 5.74 16.47; H150 3.48 7.69 16.36; H151 4.28 8.56 18.47; H152 5.65 8.90 16.37", "the saddle": "Si9 0.58 7.68 15.34; Si10 2.92 7.69 14.76; Si11 8.38 7.70 15.26; Si12 10.61 7.68 14.52; Si22 3.70 5.68 13.78; Si23 7.80 5.88 13.81; Si26 3.70 9.68 13.77; Si27 7.80 9.51 13.80; Ge145 5.25 7.71 16.62; C146 5.65 5.96 17.34; H147 6.55 6.04 17.95; H148 4.81 5.61 17.94; H149 5.82 5.26 16.52; H150 3.60 7.68 16.32; H151 5.33 8.88 17.60; H152 5.74 8.05 15.23", "the path's end": "Si9 0.81 7.68 14.94; Si10 3.21 7.68 14.97; Si11 8.46 7.69 15.01; Si12 10.85 7.68 14.89; Si22 3.74 5.70 13.80; Si23 7.80 5.81 13.74; Si26 3.74 9.67 13.80; Si27 7.79 9.57 13.75; Ge145 7.50 7.59 17.19; C146 7.27 5.73 17.72; H147 8.23 5.21 17.69; H148 6.87 5.68 18.74; H149 6.57 5.24 17.05; H150 3.69 7.68 16.39; H151 8.40 8.34 18.18; H152 6.15 8.30 17.15"}, "notes_on_the_results": {"doubts": ["A further relaxation, which began with an unpaired electron on each lone dangling bond, lowered the path's end by 0.31 eV in r²SCAN+rVV10, and the values use that form. The way to it wasn't calculated, and any other state with two such bonds may be too high by about as much.", "At the saddle none of the step's own bonds is clearly forming or breaking: each is either well beyond a bond's length or little changed by the unstable mode, in which H151 moves most. So it's either a very loose saddle or that of another motion on the way, such as a group's turning. Values that rest on it are this path's, and a better path may lie lower."]}, "run_times": ["relaxations with the learned potential PET-MAD and D3(BJ) (144 atoms): 34 s on 8 vCPUs (AMD EPYC).", "r²SCAN+rVV10 relaxation in our DFT code, with the learned potential PET-MAD choosing the steps, 7 runs (144 to 154 atoms): 44 to 237 s each on 16 vCPUs (AMD EPYC).", "r²SCAN+rVV10 single point in our DFT code, with a search for lower electronic states, 9 runs (144 to 152 atoms): 110 to 1,501 s each on 16 vCPUs (AMD EPYC, Intel Xeon).", "search for the step's paths with the learned potential PET-MAD and D3(BJ) (152 atoms): 3,252 s on 16 vCPUs (AMD EPYC).", "r²SCAN+rVV10 relaxation of a molecule in our DFT code, with the learned potential PET-MAD choosing the steps (8 atoms): 17 s on 8 vCPUs (AMD EPYC).", "r²SCAN+rVV10 single point of a molecule in our DFT code, with a search for lower electronic states (8 atoms): 17 s on 8 vCPUs (AMD EPYC).", "r²SCAN+rVV10 search for saddles and their ends in our DFT code, with the learned potential PET-MAD choosing the steps (152 atoms): 4,253 s on 16 vCPUs (Intel Xeon).", "rev-vdW-DF2 single point of a molecule in our DFT code, with a search for lower electronic states (8 atoms): 20 s on 8 vCPUs (AMD EPYC).", "RPBE single point of a molecule in our DFT code, with a search for lower electronic states (8 atoms): 12 s on 8 vCPUs (AMD EPYC).", "HSE06-D3(BJ) single point of a molecule in our DFT code, with a search for lower electronic states (8 atoms): 24 s on 8 vCPUs (AMD EPYC).", "rev-vdW-DF2 single point in our DFT code, with a search for lower electronic states (144 atoms): 54 s on 16 vCPUs (AMD EPYC).", "RPBE single point in our DFT code, with a search for lower electronic states (144 atoms): 43 s on 16 vCPUs (AMD EPYC).", "HSE06-D3(BJ) single point in our DFT code, with a search for lower electronic states (144 atoms): 22 s on one H200.", "rev-vdW-DF2 single points on 3 structures in our DFT code, with a search for lower electronic states (152 atoms): 308 s on 16 vCPUs (AMD EPYC).", "RPBE single points on 3 structures in our DFT code, with a search for lower electronic states (152 atoms): 331 s on 16 vCPUs (Intel Xeon).", "HSE06-D3(BJ) single points on 3 structures in our DFT code, with a search for lower electronic states (152 atoms): 75 s on one H100.", "r²SCAN+rVV10 force constants by finite differences in our DFT code, 4 runs (144 to 152 atoms): 545 to 4,184 s each on 16 vCPUs (AMD EPYC, Intel Xeon).", "r²SCAN+rVV10 force constants by finite differences in our DFT code (8 atoms): 147 s on 8 vCPUs (AMD EPYC)."]}